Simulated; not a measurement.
{"what": "The passage of one Ag atom through graphene with a single C vacancy, at 4% biaxial tension.", "series": ["Metals through graphene with a single C vacancy, at 4% biaxial tension (the metal changes)", "Ag through graphene with a single C vacancy, under biaxial tension (the strain changes)"], "method": "Plane-wave PAW DFT in our DFT code, with a smooth cutoff about 420 eV, Gaussian smearing of 0.05 eV, a dipole correction and a search for lower electronic states at each minimum and top. Structures, and every value that names no other method, are from r²SCAN+rVV10 on a shifted 2×2 k-mesh, at its own lattice constant. The values of HSE06+rVV10, rev-vdW-DF2, RPBE are single points at those structures, and not their own minima or saddles. HSE06's rVV10 has our DFT code's own fitted damping. RPBE has no dispersion. Each value under energies includes the change that r²SCAN+rVV10 gave on a shifted 4×4 k-mesh. The periodic cell is neutral, with one guest, and the sheet free-standing, with no substrate, metal film or field. Energies are static, with no zero-point or thermal terms, and with collinear spin and no spin–orbit coupling.", "search": "The learned potential PET-MAD-S 1.6 proposed the structures: it dropped the atom on up to ten spots of each face (or of one, where they're alike) and put it at 16 random places in the sheet, all within 2.3 Å of the defect's middle, and relaxed 7 ways through, of which 1 had its minima relaxed in DFT. The minima and tops given here were then relaxed in r²SCAN+rVV10, with every atom free and the cell fixed, the tops by a climbing elastic band. The atom was also dropped into the widest channel in r²SCAN+rVV10 itself. The path is the lowest over all those hops, which may be joined through copies by symmetry. Hops that looked far lower than the highest weren't climbed. No path was tried on which the atom stays behind in place of one of the sheet's, so a lower route may exist.", "lab_check": "The barriers are unchecked, as we found no measured one for a metal's passage through a known opening. Against related measurements, mostly on supported sheets or bulk crystals, r²SCAN+rVV10 missed two of our marks. Taking a top under the free atom's energy plus 0.3 eV as passable, it gave 4 of 5 reported outcomes (3 of them inferred with DFT's help), but not the only one that was blocked, Au at bilayer silica. For K on graphene it gave a binding 46% (0.46 eV) stronger, and a height just over 7% lower, than those on graphite, against marks of 25% and 7%. It met our marks on 6 bond lengths in graphene's holes (1.2% off on average; 4 are EXAFS fits of N-doped carbon powders) and on adatoms' sites and magnetism (5 of 6 right, but not Co's site).", "known_errors": "The search can miss a lower path or minimum. A second one, with other random starts and twice the effort, moved 5 of 58 random cases' barriers by over 0.1 eV: one down by 0.4 eV (53%), and four up by 8 to 14%. Another learned potential led DFT to a barrier over 0.1 eV lower in 2 of 27 (by 4 to 5%), and to such a deeper minimum in 1 of 28 (by 7% of its binding). Cells about twice as large moved 10 barriers by 0.05 eV on average (1.5% of their mean, but 45% of the smallest), and their binding energies by up to 7%, though the cases that depend most on the k-mesh weren't among them. In 4 cases VASP, on the same structures, differed by up to 0.02 eV in the barrier (at most 8%) and up to 0.13 eV in the binding energy (29% of that one).", "definitions": "A minimum counts if the guest has pulled none of the sheet's atoms from its place and lies within 3.1 Å of the defect's axis, or else only where no other was found. A landing is the lowest such one that an atom dropped from that side relaxed into, which can lie within the sheet, or at which the proposed paths stopped at over 0.5 Å from the middle on that side, if the way from there has the same top. A barrier is the path's top over that landing, so it leaves out the energy to get away again afterwards. The binding energy is the free atom's and the empty sheet's, less that of the deepest minimum that counts, which needn't lie on the path. A height is over the sheet's middle plane, as that lies about the atom. The solid metal is fcc Ag.", "empty_sheet": {"cell": "C71", "unstrained_lattice_constant_A": 2.455, "faces_are_alike": true, "widest_straight_channel_radius_to_the_nuclei_A": 1.65, "buckling_A": 0.0, "cell_moment_muB": {"r²SCAN+rVV10": 2.0, "HSE06+rVV10": 2.0, "rev-vdW-DF2": 2.0, "RPBE": 2.0}, "work_function_of_the_upper_face_eV": 4.64, "about": "This is the lowest form that was found from starts near the plain cut. One whose atoms have hopped to other sites could be lower.", "largest_move_as_the_opening_relaxed_A": 0.21}, "free_atom_moment_muB": {"r²SCAN+rVV10": 1.0, "HSE06+rVV10": 1.0, "rev-vdW-DF2": 1.0, "RPBE": 1.0}, "outcome": "In r²SCAN+rVV10 the opening holds the atom 2.4 eV more tightly than the perfect sheet does, so getting away costs more than passing.", "energies": {"barrier_from_above_eV": {"r²SCAN+rVV10": 1.65, "HSE06+rVV10": 1.71, "rev-vdW-DF2": 1.63, "RPBE": 1.91}, "binding_energy_eV": {"r²SCAN+rVV10": 2.74, "HSE06+rVV10": 2.7, "rev-vdW-DF2": 2.68, "RPBE": 1.89}, "top_over_the_free_atom_eV": {"r²SCAN+rVV10": -1.09, "HSE06+rVV10": -0.99, "rev-vdW-DF2": -1.05, "RPBE": 0.03}, "deepest_minimum_over_the_solid_metal_eV": {"r²SCAN+rVV10": 0.42}, "top_over_the_solid_metal_eV": {"r²SCAN+rVV10": 2.08}, "deepest_minimum_over_an_adatom_on_the_perfect_sheet_eV": {"r²SCAN+rVV10": -2.44, "HSE06+rVV10": -2.52, "rev-vdW-DF2": -2.5, "RPBE": -2.15}, "top_over_an_adatom_on_the_perfect_sheet_eV": {"r²SCAN+rVV10": -0.78, "HSE06+rVV10": -0.81, "rev-vdW-DF2": -0.87, "RPBE": -0.24}}, "agreement": {"barrier_from_above": "The 4 functionals span 0.28 eV (17% of r²SCAN+rVV10's value), and agree on the sign.", "binding_energy": "The 4 functionals span 0.85 eV (31% of r²SCAN+rVV10's value), and agree on the sign.", "top_over_the_free_atom": "The 4 functionals span 1.12 eV (103% of r²SCAN+rVV10's value), and differ in sign."}, "rates": {"about": "log₁₀ of the passages a second of an atom at the upper landing, by Arrhenius's law with an assumed, and not calculated, attempt frequency of 10¹³ per second. It leaves out getting away on the far side, and the atom's leaving by easier ways.", "at_100_C": {"r²SCAN+rVV10": -9.3, "HSE06+rVV10": -10.1, "rev-vdW-DF2": -9.0, "RPBE": -12.8, "spread_in_decades": 3.8}, "at_400_C": {"r²SCAN+rVV10": 0.6, "HSE06+rVV10": 0.2, "rev-vdW-DF2": 0.8, "RPBE": -1.3, "spread_in_decades": 2.1}}, "landing_from_above": {"height_A": 1.35, "nearest_neighbours_A": {"C": [2.1, 2.13, 2.13]}, "guest_hirshfeld_moment_muB": 0.17, "guest_bader_charge_e": 0.51, "largest_move_of_a_sheet_atom_A": 0.19, "cell_moment_muB": {"r²SCAN+rVV10": 1.0, "HSE06+rVV10": 3.0, "rev-vdW-DF2": 1.0, "RPBE": 1.0}, "about_the_moments": "On so coarse a k-mesh a hybrid can give a sheet with little or no gap a false moment.", "work_function_of_the_upper_face_eV": 4.22}, "top_of_the_path": {"height_A": -0.0, "nearest_neighbours_A": {"C": [1.87, 1.87, 1.93]}, "guest_hirshfeld_moment_muB": 0.1, "guest_bader_charge_e": 0.56, "largest_move_of_a_sheet_atom_A": 0.54, "cell_moment_muB": {"r²SCAN+rVV10": 1.0, "HSE06+rVV10": 1.0, "rev-vdW-DF2": 1.0, "RPBE": 1.0}, "work_function_of_the_upper_face_eV": 4.58, "energy_of_bending_the_sheet_alone_eV": 1.61}, "path": {"about": "From above to below, in r²SCAN+rVV10, without the finer mesh. Energies count from the landing from above, and the images' include the smearing's entropy.", "steps": [{"minimum_eV": 0.0, "height_A": 1.35, "nearest_neighbours_A": {"C": [2.1, 2.13, 2.13]}}, {"hop": "climbed", "top_eV": 1.66, "images_height_A": [1.35, 0.97, -0.0, -0.9, -1.35], "images_eV": [0.0, 0.48, 1.66, 0.6, 0.0], "images_cell_moment_muB": [1.0, 1.0, 1.0, 1.0, 1.0]}, {"minimum_eV": 0.0, "height_A": -1.35, "nearest_neighbours_A": {"C": [2.1, 2.13, 2.13]}}], "crosses_this_far_from_the_axis_A": 0.2}, "structures": {"about": "Cartesian positions in Å, from r²SCAN+rVV10, of the guest and of 24 of the sheet's atoms about its way.", "cell": [[15.318, 0.0, 0.0], [-7.659, 13.265, 0.0], [0.0, 0.0, 14.0]], "empty": ["C 1.42 -0.82 0.00", "C -1.27 2.25 0.00", "C 0.03 1.68 0.00", "C -1.28 3.72 0.00", "C 1.29 -2.23 0.00", "C 2.57 -2.97 0.00", "C 2.57 0.00 0.00", "C 3.85 -0.74 0.00", "C 1.30 2.27 0.00", "C 2.57 1.50 0.00", "C 0.00 4.45 0.00", "C 1.30 3.74 0.00", "C 3.84 -2.22 0.00", "C 3.83 2.22 0.00", "C -3.86 -0.76 0.00", "C -3.85 -2.23 0.00", "C -2.59 -2.99 0.00", "C -2.58 -0.03 0.00", "C -1.44 -0.87 0.00", "C -3.82 2.20 0.00", "C -2.55 1.47 0.00", "C 0.00 -4.43 0.00", "C -1.32 -2.26 0.00", "C -0.01 -2.98 0.00"], "landing_from_above": ["Ag -0.04 -0.02 1.42", "C 1.47 -0.87 0.18", "C -1.31 2.29 0.05", "C -0.02 1.71 0.18", "C -1.30 3.75 0.00", "C 1.33 -2.27 0.05", "C 2.59 -3.00 0.00", "C 2.61 -0.02 0.06", "C 3.88 -0.75 0.00", "C 1.28 2.27 0.06", "C 2.56 1.48 0.04", "C 0.00 4.46 0.00", "C 1.29 3.73 0.00", "C 3.86 -2.23 -0.01", "C 3.83 2.21 0.00", "C -3.87 -0.74 0.00", "C -3.85 -2.22 0.00", "C -2.58 -2.98 0.00", "C -2.61 0.00 0.04", "C -1.46 -0.84 0.10", "C -3.84 2.22 0.00", "C -2.58 1.50 0.03", "C 0.00 -4.44 0.00", "C -1.30 -2.26 0.03", "C 0.01 -2.98 0.02"], "top_of_the_path": ["Ag 0.00 -0.23 0.00", "C 1.69 -0.87 0.46", "C -1.31 2.27 -0.06", "C 0.00 1.71 0.00", "C -1.30 3.73 -0.03", "C 1.40 -2.25 0.17", "C 2.64 -3.00 0.06", "C 2.76 -0.02 0.22", "C 3.98 -0.75 0.08", "C 1.31 2.27 0.06", "C 2.62 1.49 0.13", "C 0.00 4.44 0.00", "C 1.30 3.73 0.03", "C 3.91 -2.24 0.06", "C 3.86 2.22 0.06", "C -3.98 -0.75 -0.08", "C -3.91 -2.24 -0.05", "C -2.64 -3.00 -0.06", "C -2.76 -0.02 -0.22", "C -1.69 -0.87 -0.46", "C -3.86 2.22 -0.06", "C -2.62 1.49 -0.13", "C 0.00 -4.39 0.00", "C -1.40 -2.25 -0.17", "C 0.00 -2.93 0.00"]}, "run_times": ["relaxation with r²SCAN+rVV10 in our DFT code (2 atoms): 4 s on 8 vCPUs (AMD EPYC).", "starting structures, relaxed by the learned potential PET-MAD-S 1.6 (71 atoms): 55 s on 4 vCPUs (AMD EPYC).", "r²SCAN+rVV10 relaxations in our DFT code, with searches for lower electronic states, 17 runs (71 to 72 atoms): 120 to 463 s each on 16 vCPUs (AMD EPYC, AMD EPYC 9755, Intel Xeon).", "a search for resting places and paths, by the learned potential PET-MAD-S 1.6 (72 atoms): 332 s on 8 vCPUs (AMD EPYC).", "r²SCAN+rVV10 climbing elastic band in our DFT code, with a search for lower electronic states at its top (72 atoms): 616 s on 16 vCPUs (AMD EPYC).", "single points in our DFT code, with searches for lower electronic states, by r²SCAN+rVV10, rev-vdW-DF2, RPBE, 4 runs (1 to 72 atoms): 34 to 1,028 s each on 16 vCPUs (AMD EPYC, Intel Xeon).", "HSE06+rVV10 single point in our DFT code, started from r²SCAN+rVV10's, with searches for lower electronic states, 2 runs (72 atoms): 1,385 to 1,939 s each on 16 vCPUs (AMD EPYC, Intel Xeon).", "single points in our DFT code, with searches for lower electronic states, by r²SCAN+rVV10 (71 atoms): 442 s on 16 vCPUs (Intel Xeon).", "HSE06+rVV10 single point in our DFT code, started from r²SCAN+rVV10's, with searches for lower electronic states (1 atoms): 17 s on one H200.", "HSE06+rVV10 single point in our DFT code, started from r²SCAN+rVV10's, with searches for lower electronic states (71 atoms): 35 s on one H100.", "r²SCAN+rVV10 relaxation of the solid metal in our DFT code (1 atoms): 7 s on 8 vCPUs (AMD EPYC)."]}